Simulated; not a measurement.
{"formula": "Sc3IrO", "space_group": "Pm-3m", "property": "optical response and colour of a metal", "method": {"name": "r²SCAN", "program": "dft", "known_error": "In our tests on 21 metals, its reflectance near 633 nm missed the measured one by 4 percentage points in the median, but by 19 to 28 in copper, TiN and AuAl₂, and in an earlier test by 38 in VN."}, "notes": ["The spectrum is that of independent particles, without local fields or spin–orbit coupling. The free electrons' damping isn't calculated, but taken as 0.1 eV. The transitions between bands are smeared by 0.1 eV, and their lifetimes, which would smooth peaks and dips, are left out.", "A reflectance is a flat surface's at normal incidence, and the colour is that of its mirror reflection in daylight. They and ε are means over polarisations. The film is free-standing and has that mean ε, and the sunlight is AM1.5G. The sphere is far smaller than the wavelength, and a value for a range is a mean over photon energy. The dip is the lowest clear local minimum from 390 to 750 nm, and its place is only rough.", "The lowest plasmon is taken as the first energy at which ε₁ rises through zero with an ε₂ under 2, or under 5 if that zero is sharp. The strongest peak of energy loss can lie far higher. Over 8 eV ε₁ often grazes zero, so the plasmon can be many eV wide, and another zero could have counted. Its energy hasn't been tested against measurement."], "caution": "The crystal's structure or ground state is in some doubt; see the notes after the results.", "values": {"unscreened_plasma_energy_of_free_electrons_eV": 4.62, "lowest_plasmon_eV": 8.94, "interband_onset_eV": null, "reflectance_percent": {"450 nm": 50, "550 nm": 44, "633 nm": 46, "650 nm": 45}, "permittivity_at_633_nm": {"ε1": 0.47, "ε2": 13}, "dip_in_reflectance": {"wavelength_nm": 540, "reflectance_percent": 44}, "interband_ε2": {"0.5 eV": 53, "0.75 eV": 27, "1 eV": 19, "1.25 eV": 20, "1.5 eV": 9.7, "2 eV": 13, "3 eV": 7.2, "5 eV": 5.4}, "colour_CIELAB": {"L*": 73, "a*": 2, "b*": -3, "C*": 4}, "sunlight_absorbed_by_an_opaque_piece_percent": 43, "daylight_through_a_10_nm_film_percent": 34, "absorption_of_a_small_sphere_in_water_um2_per_um3": {"400 to 700 nm": 22, "700 to 1350 nm": 8.9}, "mean_interband_ε2_from_800_to_2500_nm": 23}, "structure": {"cell": {"a": 4.291}, "sites": [["Sc", "3c", 0, 0.5, 0.5], ["Ir", "1a", 0, 0, 0], ["O", "1b", 0.5, 0.5, 0.5]], "relaxed_in": "r²SCAN", "starting_structure": "a calculated one from the Alexandria database"}, "ground_state": {"method": "r²SCAN", "program": "dft", "energy_above_hull_meV_per_atom": 116, "magnetic_order": "none"}, "notes_on_the_results": {"notes": ["The mean ε₁ first rises through zero at 1.82 eV, but with an ε₂ of 12 that is too damped to count as a plasmon. The lowest zero that is sharp, or has little loss, is the plasmon at 8.94 eV.", "Up to 8 eV, the mean ε₂ of the transitions between bands has local peaks of 13 at 2.5 eV, 13 at 3.8 eV and 8.4 at 5.6 eV. It is already over 1 at 0.3 eV, the lowest energy that is looked at, so no onset is given. A clear window, in which it stays under 1 just above the plasmon, is looked for only where the plasmon lies under 5 eV.", "Between 0.5 and 5 eV, a small sphere of it in water absorbs with its most prominent peak at 4.80 eV, where its cross-section for each volume is 84 μm² per μm³ and ε is −1.6 + 5.4i. The sphere's plasmon needs ε₁ near −3.5 and a small ε₂.", "The remaining notes are on the crystal's structure and ground state.", "Another structure of this formula, one built by analogy with a form of Sc₃AuO, in space group R-3c, lies 98 meV per atom below the crystal."]}, "run_times": {"this_property": ["r²SCAN single point with independent-particle optics (5 atoms, 686 k-points, 75 bands, k·p interpolation between the k-points): 27 s on 4 vCPUs (AMD EPYC)."]}}